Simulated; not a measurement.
{"series": "Ions by the loss of X from Sc(NMe2)2X, in the gas", "what_changes": "the ligand X", "about": "These values are gathered from the members' own records, and the series may have further members that aren't given here. A pair of members is compared in the methods that have both. The methods disagree on it if two put it in opposite orders, each by more than any stated margin, and it's otherwise too close to tell if one is within that margin. Signs are counted likewise. A percentage is null where the mean size is within the margin. Agreement between methods doesn't show that they're right.", "quantities": [{"quantity": "the threshold at 0 K of dissociative attachment, with the electron on what is lost, in eV", "methods_and_checks": ["A threshold is the least energy that an electron has to bring for the parts at rest, with no barrier or resonance calculated, and a negative one means that the step gives out energy. Single points in PySCF, in a triple-zeta basis with diffuse functions (quadruple zeta for CCSD(T)), on ωB97X-D3(BJ) structures, with a shared spin–orbit shift and, unless the value is vertical, zero-point energy. A member may never have been made. Each ion has the lowest form that any start reached. Other isomers weren't searched for, and may lie lower. Thresholds of attachment aren't checked against measurements."], "members": [{"member": "e⁻ + ScH(NMe2)2 → Sc(NMe2)2 + H⁻ (X = H)", "ωB97M-V": 2.52, "PBE0-D3(BJ)": 2.46, "r²SCAN-D4": 2.42, "B2GP-PLYP-D3(BJ)": 2.62, "CCSD(T)": 2.49}, {"member": "e⁻ + Sc(NMe2)3 → Sc(NMe2)2 + NMe2⁻ (X = NMe2, dimethylamido)", "ωB97M-V": 3.29, "PBE0-D3(BJ)": 3.17, "r²SCAN-D4": 3.09, "B2GP-PLYP-D3(BJ)": 3.32}, {"member": "e⁻ + Sc(NMe2)2(OH) → Sc(NMe2)2 + OH⁻ (X = OH, hydroxo)", "ωB97M-V": 3.89, "PBE0-D3(BJ)": 3.78, "r²SCAN-D4": 3.79, "B2GP-PLYP-D3(BJ)": 3.85, "CCSD(T)": 3.87}], "agreement": {"margin": 0.05, "all methods": {"on_each_member's_sign": {"agree": 3, "disagree": 0}, "on_each_pair's_order": {"agree": 3, "disagree": 0}}, "PBE0-D3(BJ) against ωB97M-V": {"on_each_member's_sign": {"agree": 3, "disagree": 0}, "on_each_pair's_order": {"agree": 3, "disagree": 0}, "mean_difference": -0.0967, "mean_absolute_difference_as_percent_of_the_mean_size": 3.0, "mean_absolute_difference_in_changes_between_members_as_percent_of_their_mean_size": 4.4}, "r²SCAN-D4 against ωB97M-V": {"on_each_member's_sign": {"agree": 3, "disagree": 0}, "on_each_pair's_order": {"agree": 3, "disagree": 0}, "mean_difference": -0.133, "mean_absolute_difference_as_percent_of_the_mean_size": 4.1, "mean_absolute_difference_in_changes_between_members_as_percent_of_their_mean_size": 7.3}, "B2GP-PLYP-D3(BJ) against ωB97M-V": {"on_each_member's_sign": {"agree": 3, "disagree": 0}, "on_each_pair's_order": {"agree": 3, "disagree": 0}, "mean_difference": 0.03, "mean_absolute_difference_as_percent_of_the_mean_size": 1.8, "mean_absolute_difference_in_changes_between_members_as_percent_of_their_mean_size": 10.2}, "CCSD(T) against ωB97M-V": {"on_each_member's_sign": {"agree": 2, "disagree": 0}, "on_each_pair's_order": {"agree": 1, "disagree": 0}, "mean_difference": -0.025, "mean_absolute_difference_as_percent_of_the_mean_size": 0.8, "mean_absolute_difference_in_changes_between_members_as_percent_of_their_mean_size": 0.7}}}, {"quantity": "the threshold at 0 K of dissociative ionisation, in eV", "methods_and_checks": ["A threshold is the least energy that an electron has to bring for the parts at rest, with no barrier or resonance calculated, and a negative one means that the step gives out energy. Single points in PySCF, in a triple-zeta basis with diffuse functions (quadruple zeta for CCSD(T)), on ωB97X-D3(BJ) structures, with a shared spin–orbit shift and, unless the value is vertical, zero-point energy. A member may never have been made. Each ion has the lowest form that any start reached. Other isomers weren't searched for, and may lie lower. The check that follows covers only the members that are marked as within it. On 16 measured thresholds of dissociative ionisation (of halomethanes, three hydrides and three carbonyls), ωB97M-V is off by a mean of 0.25 eV (2.1%), which passes the limit of 3% that was set beforehand, as do its trends."], "members": [{"member": "e⁻ + ScH(NMe2)2 → Sc(NMe2)2⁺ + H + 2 e⁻ (X = H)", "ωB97M-V": 8.54, "PBE0-D3(BJ)": 8.34, "r²SCAN-D4": 8.31, "B2GP-PLYP-D3(BJ)": 8.43, "CCSD(T)": 8.59}, {"member": "e⁻ + Sc(NMe2)3 → Sc(NMe2)2⁺ + NMe2 + 2 e⁻ (X = NMe2, dimethylamido)", "ωB97M-V": 9.02, "PBE0-D3(BJ)": 8.86, "r²SCAN-D4": 8.71, "B2GP-PLYP-D3(BJ)": 9.09}, {"member": "e⁻ + Sc(NMe2)2(OH) → Sc(NMe2)2⁺ + OH + 2 e⁻ (X = OH, hydroxo)", "ωB97M-V": 10.86, "PBE0-D3(BJ)": 10.66, "r²SCAN-D4": 10.62, "B2GP-PLYP-D3(BJ)": 10.89, "CCSD(T)": 11.03}], "agreement": {"margin": 0.05, "all methods": {"on_each_member's_sign": {"agree": 3, "disagree": 0}, "on_each_pair's_order": {"agree": 3, "disagree": 0}}, "PBE0-D3(BJ) against ωB97M-V": {"on_each_member's_sign": {"agree": 3, "disagree": 0}, "on_each_pair's_order": {"agree": 3, "disagree": 0}, "mean_difference": -0.187, "mean_absolute_difference_as_percent_of_the_mean_size": 2.0, "mean_absolute_difference_in_changes_between_members_as_percent_of_their_mean_size": 1.7}, "r²SCAN-D4 against ωB97M-V": {"on_each_member's_sign": {"agree": 3, "disagree": 0}, "on_each_pair's_order": {"agree": 3, "disagree": 0}, "mean_difference": -0.26, "mean_absolute_difference_as_percent_of_the_mean_size": 2.7, "mean_absolute_difference_in_changes_between_members_as_percent_of_their_mean_size": 3.4}, "B2GP-PLYP-D3(BJ) against ωB97M-V": {"on_each_member's_sign": {"agree": 3, "disagree": 0}, "on_each_pair's_order": {"agree": 3, "disagree": 0}, "mean_difference": -0.00333, "mean_absolute_difference_as_percent_of_the_mean_size": 0.7, "mean_absolute_difference_in_changes_between_members_as_percent_of_their_mean_size": 7.8}, "CCSD(T) against ωB97M-V": {"on_each_member's_sign": {"agree": 2, "disagree": 0}, "on_each_pair's_order": {"agree": 1, "disagree": 0}, "mean_difference": 0.11, "mean_absolute_difference_as_percent_of_the_mean_size": 1.1, "mean_absolute_difference_in_changes_between_members_as_percent_of_their_mean_size": 5.2}}}, {"quantity": "the threshold at 0 K of dissociative attachment, with the electron on what remains, in eV", "methods_and_checks": ["A threshold is the least energy that an electron has to bring for the parts at rest, with no barrier or resonance calculated, and a negative one means that the step gives out energy. Single points in PySCF, in a triple-zeta basis with diffuse functions (quadruple zeta for CCSD(T)), on ωB97X-D3(BJ) structures, with a shared spin–orbit shift and, unless the value is vertical, zero-point energy. A member may never have been made. Each ion has the lowest form that any start reached. Other isomers weren't searched for, and may lie lower. Thresholds of attachment aren't checked against measurements."], "members": [{"member": "e⁻ + ScH(NMe2)2 → Sc(NMe2)2⁻ + H (X = H)", "ωB97M-V": 2.66, "PBE0-D3(BJ)": 2.56, "r²SCAN-D4": 2.66, "B2GP-PLYP-D3(BJ)": 2.56, "CCSD(T)": 2.41}, {"member": "e⁻ + Sc(NMe2)3 → Sc(NMe2)2⁻ + NMe2 (X = NMe2, dimethylamido)", "ωB97M-V": 3.14, "PBE0-D3(BJ)": 3.08, "r²SCAN-D4": 3.06, "B2GP-PLYP-D3(BJ)": 3.22}, {"member": "e⁻ + Sc(NMe2)2(OH) → Sc(NMe2)2⁻ + OH (X = OH, hydroxo)", "ωB97M-V": 4.98, "PBE0-D3(BJ)": 4.87, "r²SCAN-D4": 4.97, "B2GP-PLYP-D3(BJ)": 5.02, "CCSD(T)": 4.85}], "agreement": {"margin": 0.05, "all methods": {"on_each_member's_sign": {"agree": 3, "disagree": 0}, "on_each_pair's_order": {"agree": 3, "disagree": 0}}, "PBE0-D3(BJ) against ωB97M-V": {"on_each_member's_sign": {"agree": 3, "disagree": 0}, "on_each_pair's_order": {"agree": 3, "disagree": 0}, "mean_difference": -0.09, "mean_absolute_difference_as_percent_of_the_mean_size": 2.5, "mean_absolute_difference_in_changes_between_members_as_percent_of_their_mean_size": 2.2}, "r²SCAN-D4 against ωB97M-V": {"on_each_member's_sign": {"agree": 3, "disagree": 0}, "on_each_pair's_order": {"agree": 3, "disagree": 0}, "mean_difference": -0.03, "mean_absolute_difference_as_percent_of_the_mean_size": 0.8, "mean_absolute_difference_in_changes_between_members_as_percent_of_their_mean_size": 3.4}, "B2GP-PLYP-D3(BJ) against ωB97M-V": {"on_each_member's_sign": {"agree": 3, "disagree": 0}, "on_each_pair's_order": {"agree": 3, "disagree": 0}, "mean_difference": 0.00667, "mean_absolute_difference_as_percent_of_the_mean_size": 2.0, "mean_absolute_difference_in_changes_between_members_as_percent_of_their_mean_size": 7.8}, "CCSD(T) against ωB97M-V": {"on_each_member's_sign": {"agree": 2, "disagree": 0}, "on_each_pair's_order": {"agree": 1, "disagree": 0}, "mean_difference": -0.19, "mean_absolute_difference_as_percent_of_the_mean_size": 5.0, "mean_absolute_difference_in_changes_between_members_as_percent_of_their_mean_size": 5.2}}}]}